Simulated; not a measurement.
{"formula": "Mg3Rh4Ga", "space_group": "R-3m", "property": "orbital make-up of the electronic states", "method": {"name": "r²SCAN, with Löwdin's projections of the states", "program": "our DFT code", "known_error": "In our tests on 61 crystals, our DFT code and VASP agreed within 0.05 eV on a centre and 1 point on a share nine times in ten, but another choice of orbitals often changes a share by 10 to 60% of itself, and typically moves a centre by 0.1 eV, or by 0.3 for an early metal's d and 0.7 for a metal's p."}, "notes": ["Our DFT code projects the states on free atoms' orbitals, made orthogonal by Löwdin's method, and our own script averages over energy, so counts and shares are approximate.", "A shell's centre is the mean energy of the middle 80% of its filled states, over all its element's atoms, and its marks are the means around their 10% and 90% points. Its count includes its share of the bonds, so a formally empty shell has one too.", "Energies are from the Fermi level, and states are counted down to −12 eV, or −17 for Ga 4s and Ga 4p. A shell may have gaps between its marks, so its centre is a mean and needn't be a level. Weight in a distant band can pull a mark far out, and the centre too.", "Densities of states are of both spins, and are converged to about 5%, except beside narrow peaks and in dips. Those at the Fermi level are averaged over about 0.1 eV, so beside a steep edge they take in its tail.", "The rest of the states lies in shells that aren't named, such as most elements' outer s, or in no orbital, as between the atoms. Most metals' empty p shells aren't projected on, so their neighbours' counts and shares take in part of that weight."], "structure": {"cell": {"a": 4.326, "c": 21.188}, "sites": [["Mg", "3a", 0, 0, 0], ["Mg", "6c", 0, 0, 0.2515], ["Rh", "6c", 0, 0, 0.1281], ["Rh", "6c", 0, 0, 0.3785], ["Ga", "3b", 0, 0, 0.5]], "relaxed_in": "r²SCAN", "starting_structure": "a calculated one from the Alexandria database"}, "values": {"filled_shells": {"Rh 4d": {"electrons_per_atom": 8.7, "centre_eV": -1.95, "lower_mark_eV": -3.7, "upper_mark_eV": -0.7}, "Ga 4s": {"electrons_per_atom": 1.2, "centre_eV": -6.89, "lower_mark_eV": -8.3, "upper_mark_eV": -2.5}, "Ga 4p": {"electrons_per_atom": 2.4, "centre_eV": -3.39, "lower_mark_eV": -5.2, "upper_mark_eV": -0.8}}, "states_at_the_fermi_level_per_eV_per_atom": 0.39, "mean_states_per_eV_per_atom_in_ranges_from_the_fermi_level": {"−1.5 to 0 eV": 1.31, "−0.3 to 0 eV": 0.42, "0 to 0.3 eV": 0.36, "0 to 1.5 eV": 0.22}, "shares_at_the_fermi_level_percent": {"Rh 4d": 63, "Ga 4p": 11, "Ga 4s": 1, "the rest": 24}, "states_at_the_fermi_level_per_eV_per_atom_of_its_element": {"Rh 4d": 0.49, "Ga 4s": 0.045, "Ga 4p": 0.35}}, "ground_state": {"method": "r²SCAN", "program": "our DFT code", "energy_above_hull_meV_per_atom": 0, "magnetic_order": "none"}, "notes_on_the_results": {"notes": ["Within 1.5 eV of the Fermi level the density of states, per eV and atom and averaged over about 0.1 eV, is highest (2.26) at −1.10 eV. It stays above half of that from −1.98 to −0.48 eV, which reaches beyond those 1.5 eV. Within 1.5 eV of the Fermi level it is lowest (0.13) at +0.95 eV."]}, "run_times": {"this_property": ["Our DFT code, r²SCAN single point with density of states (8 atoms, 10×10×10 k-mesh, 18×18×18 k-mesh for the density of states): 25 s on 16 vCPUs (AMD EPYC)."]}}